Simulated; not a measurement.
{"formula": "Gd4FeO4Se4", "space_group": "C2/m", "property": "relaxed structure and formation energy", "method": {"name": "r²SCAN", "program": "dft", "known_error": "On magnetic metals in our tests, it missed measured formation enthalpies by 0.08 eV per atom and volumes by 2% on average. Its competing phases and elements may have used any of our builds. Put on one zero, their energies agreed within 0.13 meV per atom in nine of ten, but about one magnetic run in fifty ended in another state."}, "notes": ["DFT took every step of the relaxation. No distortion of lower symmetry was looked for, except any that an order of spins or orbitals brings, so the crystal may be unstable against one.", "The hull is built from a list of measured and predicted phases of these elements, in the same method. Most of those were relaxed by a learned potential and then loosely by DFT, which in a few left the potential's cell as it was.", "In our tests the cohesive energies of 22 transition metals missed by 0.4 eV per atom on average, and a compound carries its elements' errors in proportion.", "The states at the Fermi level are averaged over about 0.1 eV.", "A label such as Gd1 counts that element's sites, in the structure's order.", "Our list of phases has no other structure of this formula, so none was compared.", "Without a U, r²SCAN can turn an insulating sulfide or selenide with moments into a metal, as r²SCAN did GaV₄S₈ in our tests, though most such metals had no gap in HSE06 either.", "r²SCAN can give a metal moments that are too large, or that the real one lacks, and can choose the wrong order."], "caution": "Some of these results are doubtful; see the notes after them.", "structure": {"cell": {"a": 15.675, "b": 3.828, "c": 9.905, "beta": 120.04}, "sites": [["Gd", "4i", 0.2186, 0, 0.327], ["Gd", "4i", 0.4816, 0, 0.6855], ["Fe", "2a", 0, 0, 0], ["O", "4i", 0.0469, 0, 0.2211], ["O", "4i", 0.319, 0, 0.5891], ["Se", "4i", 0.1146, 0, 0.6336], ["Se", "4i", 0.3742, 0, 0.9661]], "relaxed_in": "r²SCAN", "before_relaxation": {"source": "a calculated one from the Open Quantum Materials Database", "space_group": "C2/m", "cell": {"a": 15.614, "b": 3.829, "c": 9.904, "beta": 120.14}, "sites": [["Gd", "4i", 0.2184, 0, 0.3275], ["Gd", "4i", 0.4822, 0, 0.6888], ["Fe", "2a", 0, 0, 0], ["O", "4i", 0.0472, 0, 0.2233], ["O", "4i", 0.3186, 0, 0.5892], ["Se", "4i", 0.1116, 0, 0.6305], ["Se", "4i", 0.3676, 0, 0.9631]]}}, "values": {"formation_energy_eV_per_atom": -2.559, "energy_above_hull_meV_per_atom": 86, "cohesive_energy_eV_per_atom": 5.81, "band_gap_eV": 0.0, "states_at_fermi_level_per_eV_per_atom": 0.18, "unenhanced_sommerfeld_coefficient_mJ_per_K2_per_mol_of_atoms": 0.42, "density_g_per_cm3": 6.87, "volume_Å3_per_atom": 19.79, "magnetic_order": "antiferromagnetic", "kind_of_order_is_decided_in_this_method": true, "net_moment_μB_per_formula_unit": 0.0, "dimensions_of_bonding": 3, "is_polar": false, "nearest_neighbours_Å": {"Fe–O": 1.93, "Gd–O": 2.23, "Fe–Se": 2.65, "Gd–Se": 3.03}, "neighbours": {"Gd1": "4 O (1 at 2.26, 2 at 2.28 and 1 at 2.35 Å) and 4 Se (2 at 3.10 and 2 at 3.16 Å) [GdO₄Se₄ square antiprism]", "Gd2": "3 O (1 at 2.23 and 2 at 2.27 Å) and 5 Se (1 at 3.03, 2 at 3.06 and 2 at 3.34 Å) [distorted GdO₃Se₅ square antiprism; 1 more Se at 3.90 Å]", "Fe": "2 O at 1.93 Å (180° apart) and 4 Se at 2.65 Å [FeO₂Se₄ octahedron]", "O1": "1 Fe at 1.93 Å and 3 Gd (2 at 2.27 and 1 at 2.35 Å)", "O2": "4 Gd (1 at 2.23, 1 at 2.26 and 2 at 2.28 Å)", "Se1": "6 Gd (2 at 3.06, 2 at 3.10 and 2 at 3.34 Å)", "Se2": "2 Fe at 2.65 Å (93° apart) and 3 Gd (1 at 3.03 and 2 at 3.16 Å)"}, "shortest_distances_of_other_pairs_Å": {"Gd–Fe": 3.33, "Gd–Gd": 3.61, "Fe–Fe": 3.83}, "lowest_mixture_of_other_formulas": [{"formula": "Gd4O4Se3", "space_group": "Amm2", "share_of_atoms": 0.635, "formation_energy_eV_per_atom": -3.04, "structure_is_by_analogy": true}, {"formula": "Gd2O2Se", "space_group": "P-3m1", "share_of_atoms": 0.192, "formation_energy_eV_per_atom": -3.336, "structure_is_from": "the Materials Project"}, {"formula": "Fe4Se5", "space_group": "P4/n", "share_of_atoms": 0.173, "formation_energy_eV_per_atom": -0.429, "structure_is_from": "our own calculations"}], "energy_above_that_mixture_meV_per_atom": 86, "lower_form_from_a_second_start": {"space_group": "C2/m", "cell": {"a": 13.065, "b": 3.852, "c": 11.683, "beta": 124.76}, "sites": [["Gd", "4i", 0.2189, 0, 0.3541], ["Gd", "4i", 0.5615, 0, 0.7954], ["Fe", "2a", 0, 0, 0], ["O", "4i", 0.0104, 0, 0.1754], ["O", "4i", 0.3478, 0, 0.6028], ["Se", "4i", 0.0906, 0, 0.6173], ["Se", "4i", 0.3175, 0, 0.8996]]}}, "notes_on_the_results": {"notes": ["Through its 4 O and 4 Se, Gd1 shares faces with 3 Gd and 1 Fe, edges with 5 Gd, and corners with 6 Gd and 2 Fe. Through its 3 O and 5 Se, Gd2 shares faces with 4 Gd, edges with 5 Gd and 2 Fe, and corners with 6 Gd. Through its 2 O and 4 Se, Fe shares faces with 2 Gd, edges with 4 Gd and 2 Fe, and corners with 4 Gd.", "Started from a learned potential's guess instead, DFT relaxes the crystal into another form, with space group C2/m and 18.58 Å³ per atom, which is 8 meV per atom lower, and which the energy above the hull doesn't count. That form is antiferromagnetic, with moments of up to 6.85 μB within atomic spheres.", "Neighbours in that form: Gd1 has 4 O (2 at 2.29, 1 at 2.30 and 1 at 2.39 Å) and 4 Se (2 at 3.01 and 2 at 3.33 Å). Gd2 has 3 O (2 at 2.25 and 1 at 2.39 Å) and 5 Se (1 at 2.96, 2 at 3.01 and 2 at 3.43 Å) [1 more Se at 4.01 Å]. Fe has 2 O at 1.98 Å (180° apart) and 4 Se at 2.75 Å [FeO₂Se₄ octahedron]. O1 has 1 Fe at 1.98 Å and 3 Gd (2 at 2.25 and 1 at 2.30 Å). O2 has 4 Gd (2 at 2.29 and 2 at 2.39 Å). Se1 has 2 Se at 2.39 and 2.92 Å and 4 Gd at 3.01 Å. Se2 has 2 Fe at 2.75 Å, 1 Se at 2.92 Å and 5 Gd (1 at 2.96, 2 at 3.33 and 2 at 3.43 Å). The shortest Gd–Fe distance is 3.44 Å, Gd–Gd 3.58 Å and Fe–Fe 3.85 Å.", "The other values and the later notes are of the crystal, and not of that form.", "The formation energy is relative to ferromagnetic hcp Gd, ferromagnetic bcc Fe, O₂ molecules and trigonal Se.", "In its magnetic order, a distortion shifts atoms by up to 0.03 Å, which is averaged out in the structure that is given.", "Its Fermi level lies about 0.4 eV below a gap of about 0.3 eV, with 2 holes between them for every 26 atoms."]}, "run_times": {"relaxation_and_ground_state": ["The learned potential PET-OMat, first guess at the structure, which DFT may not use (13 atoms): 11 s on 4 vCPUs (Intel Xeon).", "r²SCAN single point, 14 runs (13 atoms, spin-polarised): from 24 s (40 k-points) to 60 s (40 k-points, light settings) on 4 vCPUs (Intel Xeon), summing to 9.4 min.", "r²SCAN single point, 61 runs (spin-polarised): from 7 s (26 atoms, 20 k-points, light settings) to 99 s (26 atoms, 200 k-points) on 16 vCPUs, summing to 31 min.", "r²SCAN relaxation, 9 runs (spin-polarised): from 17 s (13 atoms, 60 k-points, 4 steps) to 3.3 min (26 atoms, 200 k-points, 5 steps) on 16 vCPUs (Intel Xeon), summing to 13 min.", "r²SCAN single point with band energies (26 atoms, 200 k-points, bands at 250 k-points, spin-polarised): 6.8 min on 16 vCPUs (Intel Xeon).", "Together these used 14 vCPU-hours."]}}